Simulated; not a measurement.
{"formula": "CoCl2·4H2O", "space_group": "P2_1/c", "property": "refractive index and optical absorption", "method": {"name": "r²SCAN+U+rVV10 by independent particles, moved to HSE06's gap, without excitons, local fields, phonons or spin–orbit coupling", "program": "dft", "known_error": "We have no test on magnets, and in our tests on 54 other crystals with direct gaps over 1.2 eV, it missed the refractive index measured below the gap by 3% on average."}, "notes": ["In a magnet one shift for all transitions is crude, and those within an ion's own shell, which colour many such crystals, are missing.", "The onsets share the error of HSE06's gap. In our tests on 44 magnetic insulators of 3d metals, HSE06 missed the measured gap, mostly an edge of absorption, by 0.7 eV on average, and was usually too wide.", "Coordinates of k are in the reciprocal axes of the conventional cell.", "The remaining notes are on the crystal's structure and ground state.", "In our tests on oxides, the gap in r²SCAN with a U missed measured ones by 0.5 eV on average, and was about as often too wide as too narrow.", "r²SCAN+U+rVV10 can choose the wrong magnetic order, or give one to a crystal that really has none."], "caution": "The crystal's structure or ground state is in some doubt; see the notes after the results.", "values": {"refractive_index_at_long_wavelengths": 1.63, "electronic_permittivity": 2.67, "refractive_index_at_589_nm": 1.65, "refractive_index_at_589_nm_by_polarisation": {"at 18° from a": 1.63, "along b": 1.64, "at 38° from c": 1.68}, "birefringence_at_long_wavelengths": 0.051, "birefringence_at_589_nm": 0.055, "abbe_number": 54, "onset_of_direct_absorption_at_1_per_μm_eV": 5.22, "onset_above_band_gap_eV": 0.33, "onset_of_direct_absorption_at_10_per_μm_eV": 6.23, "direct_absorption_at_589_nm_per_μm": 0, "efficiency_of_an_ideal_solar_cell_0.5_μm_thick_by_direct_absorption_percent": 0.0}, "structure": {"cell": {"a": 5.943, "b": 9.098, "c": 11.502, "beta": 110.18}, "sites": [["Co", "4e", 0.2484, 0.1679, 0.238], ["O", "4e", 0.036, 0.6188, 0.1948], ["O", "4e", 0.1696, 0.527, 0.6392], ["O", "4e", 0.4941, 0.0343, 0.3704], ["O", "4e", 0.4869, 0.7261, 0.3352], ["H", "4e", -0.0014, 0.1557, 0.3899], ["H", "4e", 0.0095, 0.5658, 0.5978], ["H", "4e", 0.0516, 0.5126, 0.1856], ["H", "4e", 0.2839, 0.5764, 0.6086], ["H", "4e", 0.3243, 0.6902, 0.289], ["H", "4e", 0.3745, 0.5648, 0.0565], ["H", "4e", 0.4766, 0.1933, 0.0789], ["H", "4e", 0.4958, 0.0714, 0.642], ["Cl", "4e", 0.0325, 0.6925, 0.9306], ["Cl", "4e", 0.3519, 0.1348, 0.8877]], "relaxed_in": "r²SCAN+U+rVV10 (U = 2.3 eV on Co)", "starting_structure": "a calculated one from the Materials Project"}, "ground_state": {"method": "r²SCAN+U+rVV10", "program": "dft", "energy_above_hull_meV_per_atom": 0, "magnetic_order": "antiferromagnetic", "kind_of_order_is_decided_in_this_method": false}, "notes_on_the_results": {"notes": ["Every transition is moved up by 1.10 eV, which makes the least direct gap 4.90 eV, as in HSE06. That is also its band gap, to within 0.02 eV.", "The transition across r²SCAN+U+rVV10's least direct gap, at the zone-boundary point k = (0.5, 0, −0.5), is forbidden or nearly so: its Kane energy 2|p|²/m is under 0.01 eV. No transition at that point up to 3.0 eV higher has a mean Kane energy of 1 eV.", "Direct absorption that is under 1 per μm, but can still matter in a thick piece, begins at the least direct gap of 4.90 eV.", "Some polarisation reaches 1 per μm at 5.07 eV, and at 5.74 eV all of them do, a spread of 0.67 eV. The first polarisation lies at 55° from c and the last at 26° from a, 81° apart. In between, the strongest absorption falls back to 0.00 per μm, at 5.56 eV.", "Up to 12 eV, the mean ε₂, smoothed by 0.1 eV, has peaks of 0.42 at 6.2 eV and 3.6 at 10.9 eV.", "The remaining notes are on the crystal's structure and ground state.", "The magnetic order is undecided, since the lowest states are too close to rank with confidence."]}, "run_times": {"this_property": ["HSE06 single point with band energies (60 atoms, 12 k-points, bands at 6 k-points, spin-polarised): 4.8 min on 16 vCPUs (Intel Xeon).", "r²SCAN+U+rVV10 single point with independent-particle optics (60 atoms, 72 k-points, 36-point k-mesh for the optics, 289 bands, k·p interpolation between the k-points, spin-polarised): 2.5 min on 16 vCPUs (AMD EPYC).", "r²SCAN+U+rVV10 single point with independent-particle optics (60 atoms, 72 k-points, 1 k-point for the optics, 110 empty bands, spin-polarised): 5.3 min on 16 vCPUs (Intel Xeon).", "Together these used 3.4 vCPU-hours."]}}